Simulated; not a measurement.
{"formula": "Y3ScMg4", "space_group": "P4/mmm", "property": "magnetic moments under pressure", "method": {"name": "r²SCAN, from cells of slightly less and more volume with the shape and atoms relaxed, at 0 K", "program": "dft", "known_error": "In our tests of r²SCAN on three strongly magnetic metals, the net moment's fall with pressure was within 12% of the measured one in two of them, but three times too small in YFe₂, and in 29 crystals whose d ln m/d ln V was 1 or more, another meta-GGA found no magnetic order in half, and typically differed by a factor of two in the rest."}, "caution": "The crystal's structure or ground state is in some doubt; see the notes after the results.", "structure": {"cell": {"a": 3.736, "c": 15.262}, "sites": [["Y", "1a", 0, 0, 0], ["Y", "2g", 0, 0, 0.2577], ["Sc", "1b", 0, 0, 0.5], ["Mg", "2h", 0.5, 0.5, 0.1288], ["Mg", "2h", 0.5, 0.5, 0.3882]], "relaxed_in": "r²SCAN", "starting_structure": "a calculated one from the Alexandria database"}, "values": {"log_moment_slope_with_log_volume": 1.07, "hydrostatic_bulk_modulus_GPa": 45.4}, "ground_state": {"method": "r²SCAN", "program": "dft", "energy_above_hull_meV_per_atom": 7, "magnetic_order": "ferromagnetic", "kind_of_order_is_decided_in_this_method": false}, "notes_on_the_results": {"notes": ["With 2% less and more volume (steps of 0.02 in ln V), and the shape and atoms relaxed, in the same magnetic order, the pressure changes by +0.94 and −0.88 GPa, which is a bulk modulus of 45.4 GPa. Each 1% of volume changes a by 0.37% and c by 0.27%.", "The integral of the spin density's size, which is 0.16 μB per atom, changes by −2.54% when squeezed and by +1.73% when stretched, so d ln m/d ln V is 1.07. The net moment changes by +0.047 and −0.037 μB per formula unit.", "The remaining notes are on the crystal's structure and ground state.", "The magnetic order is undecided, since the lowest states are too close to rank with confidence. DFT often gives a metal weak moments that the real one lacks, so this one's may not be real."]}, "run_times": {"this_property": ["r²SCAN relaxation in a fixed cell, 7 runs (8 atoms, 400 k-points, spin-polarised): from 16 s (1 step) to 42 s (4 steps) on 16 vCPUs (AMD EPYC), summing to 3.0 min."]}}